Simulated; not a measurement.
{"formula": "ScCoRu2C", "space_group": "P4/mmm", "property": "magnetic moments under pressure", "method": {"name": "r²SCAN, from cells of slightly less and more volume with the shape and atoms relaxed, at 0 K", "program": "dft", "known_error": "In our tests of r²SCAN on three strongly magnetic metals, the net moment's fall with pressure was within 12% of the measured one in two of them, but three times too small in YFe₂, and in 29 crystals whose d ln m/d ln V was 1 or more, another meta-GGA found no magnetic order in half, and typically differed by a factor of two in the rest."}, "notes": ["The remaining notes are on the crystal's structure and ground state.", "r²SCAN puts the magnetic metals Cr, Fe and Co too low in energy beside many of their compounds, so one that has been made can seem unstable, most of all where that element is among its competing phases."], "caution": "The crystal's structure or ground state is in some doubt; see the notes after the results.", "structure": {"cell": {"a": 4.082, "c": 3.792}, "sites": [["Sc", "1a", 0, 0, 0], ["Co", "1c", 0.5, 0.5, 0], ["Ru", "2e", 0, 0.5, 0.5], ["C", "1d", 0.5, 0.5, 0.5]], "relaxed_in": "r²SCAN", "starting_structure": "a calculated one from the Open Quantum Materials Database"}, "values": {"log_moment_slope_with_log_volume": 2.61, "hydrostatic_bulk_modulus_GPa": 222}, "ground_state": {"method": "r²SCAN", "program": "dft", "energy_above_hull_meV_per_atom": 12, "magnetic_order": "antiferromagnetic"}, "notes_on_the_results": {"notes": ["With 2% less and more volume (steps of 0.02 in ln V), and the shape and atoms relaxed, in the same magnetic order, the pressure changes by +4.63 and −4.24 GPa, which is a bulk modulus of 222 GPa. Each 1% of volume changes a by 0.30% and c by 0.40%.", "The integral of the spin density's size, which is 0.33 μB per atom, changes by −5.38% when squeezed and by +5.06% when stretched, so d ln m/d ln V is 2.61.", "The remaining notes are on the crystal's structure and ground state.", "Only some starts reach its moments, and DFT often gives such a metal moments that the real one lacks, so this one's may not be real."]}, "run_times": {"this_property": ["r²SCAN relaxation in a fixed cell, 5 runs (10 atoms, 648 k-points, spin-polarised, 1 step): 13 to 16 s each on 16 vCPUs (AMD EPYC), summing to 72 s."]}}